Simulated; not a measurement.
{"formula": "YNiGe3", "space_group": "Cmmm", "property": "the elastic constants, and the bulk, shear and Young's moduli, in a hybrid", "method": {"name": "small strains in a hybrid, starting from the crystal as relaxed in PBE0", "program": "dft", "run_in": "PBE0", "as_run": ["The DFT code strained the relaxed crystal in PBE0. Its stresses are corrected for a coarse k-mesh by runs of r²SCAN. r²SCAN has next to no gap there, so a second coarse mesh checks that correction. With unscreened exchange a metal's shear constants may be further off."], "in_general": "The crystal is strained slightly along each independent direction, in the hybrid that relaxed it and its own magnetic order. Each cell's atoms are relaxed on a coarse k-mesh, and r²SCAN's change of stress on a fine one corrects for that, except in a magnetic or correlated insulator, or where a strain nearly closes r²SCAN's gap. The moduli are Hill's means at 0 K. The DFT code relaxes the crystal and each strained cell's atoms, and gives the stresses. Our own scripts combine them and fit the constants.", "caveats": ["Those differ slightly, which adds to the error of any difference between the runs, and can by itself fail a check."]}, "caution": "Some of these results are doubtful; see the notes after them.", "values": {"bulk_modulus_in_GPa": 108, "shear_modulus_in_GPa": 73, "Young's_modulus_in_GPa": 179}, "structure": {"cell": {"a": 4.047, "b": 21.514, "c": 4.07}, "sites": [["Y", "4i", 0, 0.1683, 0], ["Ni", "4j", 0, 0.3899, 0.5], ["Ge", "4i", 0, 0.4428, 0], ["Ge", "4j", 0, 0.0571, 0.5], ["Ge", "4j", 0, 0.2838, 0.5]], "relaxed_in": "PBE0", "starting_structure": "a calculated one from the Materials Project"}, "notes_on_the_results": {"notes": ["The DFT code strained the relaxed crystal in PBE0. Its stresses are corrected for a coarse k-mesh by runs of r²SCAN. r²SCAN has next to no gap there, so a second coarse mesh checks that correction. With unscreened exchange a metal's shear constants may be further off.", "Elastic constants in GPa (atoms relaxed under strains of about 2%, x along a and y in the plane of a and b): C₁₁ = 216, C₁₂ = 62.5, C₁₃ = 41.8, C₂₂ = 272, C₂₃ = 48.9, C₃₃ = 195, C₄₄ = 48.0, C₅₅ = 71.6, C₆₆ = 80.0.", "A polycrystal, by Hill's mean: bulk modulus 108 GPa, shear modulus 73.2 GPa, Young's modulus 179 GPa, Poisson's ratio 0.22.", "A strain moves atoms by up to 0.14 Å, so a constant may depend on the strain's size.", "With 100 k-points on the coarse mesh in place of 72, the bulk and shear moduli are 109 and 71.4 GPa, and single strains' stiffnesses move by up to 8%.", "Held at PBE0's lattice and not its own, and with its atoms relaxed, r²SCAN gives a bulk modulus of 111 GPa and a shear modulus of 70.5 GPa."], "on_the_method": {"caveats": ["With 100 k-points on the coarse mesh in place of 72, the bulk and shear moduli are 109 and 71.4 GPa, and single strains' stiffnesses move by up to 8%."]}}, "run_times": {"this_calculation": ["r²SCAN relaxation in a fixed cell for the elastic constants, 7 runs (10 atoms, 14×14×14 k-mesh): from 1.8 min (4 steps) to 13 min (11 steps) on 16 vCPUs, summing to 41 min.", "PBE0 relaxation in a fixed cell for the elastic constants, 6 runs (10 atoms, 72 k-points): from 5.4 min (5 steps) to 13 min (8 steps) on 16 vCPUs, summing to 48 min.", "r²SCAN single point for the elastic constants, 12 runs (10 atoms): from 9 s (72 k-points) to 13 s (100 k-points) on 4 vCPUs (AMD EPYC), summing to 2.1 min.", "r²SCAN single point for the elastic constants, 6 runs (10 atoms, 14×14×14 k-mesh): 41 to 86 s each on 16 vCPUs, summing to 6.0 min.", "PBE0 single point for the elastic constants, 6 runs (10 atoms, 100 k-points): 86 s to 3.3 min each on 16 vCPUs, summing to 14 min.", "Together these used 29 vCPU-hours."]}}